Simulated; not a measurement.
{"formula": "ZnCrO4", "space_group": "Cmcm", "property": "elastic stiffness", "method": {"name": "r²SCAN, from the stresses under strains of about 1% with the atoms relaxed, at 0 K", "program": "dft", "known_error": "In our tests of r²SCAN on semiconductors and insulators without moments, the bulk modulus was typically 6% from the measured one (167 crystals), and the shear modulus 4%, mostly too high (57)."}, "notes": ["The constants are the independent ones, in Voigt's notation, with x along a and y in the plane of a and b.", "The first three moduli are a polycrystal's, as Hill's means of Reuss's and Voigt's bounds, and they give the sound speeds and the Debye temperature. The hydrostatic bulk modulus is a single crystal's, in the limit of zero pressure. The minimum conductivity is Cahill's estimate of what vibrations alone would carry in the same solid fully disordered, at high temperature, and isn't the crystal's.", "An elastically stable crystal can still have unstable vibrations.", "The remaining notes are on the crystal's structure and ground state.", "The gap in r²SCAN is typically 20 to 30% too narrow, by our tests."], "structure": {"cell": {"a": 5.503, "b": 8.281, "c": 6.279}, "sites": [["Zn", "4a", 0, 0, 0], ["Cr", "4c", 0, 0.3587, 0.25], ["O", "8f", 0, 0.2461, 0.0412], ["O", "8g", 0.2481, 0.974, 0.25]], "relaxed_in": "r²SCAN", "starting_structure": "a calculated one from the Materials Project"}, "values": {"bulk_modulus_GPa": 79.9, "shear_modulus_GPa": 42.9, "young_modulus_GPa": 109, "poisson_ratio": 0.27, "elastically_stable": true, "elastic_constants_GPa": {"C11": 220, "C12": 64.1, "C13": 60.0, "C22": 119, "C23": 39.6, "C33": 104, "C44": 41.4, "C55": 42.9, "C66": 42.3}, "density_g_per_cm3": 4.21, "hydrostatic_bulk_modulus_GPa": 74.2, "bulk_modulus_bounds_GPa": [74.2, 85.6], "shear_modulus_bounds_GPa": [41.9, 43.9], "universal_anisotropy_index": 0.39, "bulk_over_shear_modulus": 1.86, "young_moduli_along_x_y_z_GPa": [169, 94.7, 82.8], "linear_compressibilities_along_x_y_z_per_TPa": [1.05, 5.54, 6.89], "longitudinal_sound_speed_km_per_s": 5.71, "transverse_sound_speed_km_per_s": 3.19, "mean_sound_speed_km_per_s": 3.55, "debye_temperature_K": 463, "minimum_lattice_thermal_conductivity_W_per_m_K": 1.3}, "ground_state": {"method": "r²SCAN", "program": "dft", "energy_above_hull_meV_per_atom": 0, "magnetic_order": "none"}, "run_times": {"this_property": ["r²SCAN relaxation in a fixed cell for the elastic constants, 7 runs (12 atoms, 144 k-points): from 7 s (2 steps) to 28 s (5 steps) on 4 vCPUs, summing to 2.1 min."]}}